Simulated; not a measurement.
{"formula": "PbGe(PO4)2", "space_group": "C2/c", "property": "lattice thermal conductivity", "of": {"temperature_K": 300}, "method": {"name": "the phonons' Boltzmann equation with three-phonon, four-phonon and isotope scattering, and wave-like tunnelling between branches, on forces from r²SCAN", "program": "The DFT code, phono3py 4.13 and FourPhonon 1.3, with our own scripts for the force constants", "known_error": "In our test of r²SCAN near 300 K on 44 crystals that are bonded in three dimensions, it lay typically 13% above single crystals' measured values and 50% above polycrystals', and one in ten was off by a factor of 2."}, "notes": ["The crystal is taken as perfectly ordered, and any mixing of its elements on one kind of site, as in a solid solution, would usually lower the conductivity, and greatly if their masses differ widely.", "The conductivity is a mean over directions, for the perfect lattice as it is at 0 K, whether or not that survives to this temperature.", "The force constants were fitted to the forces in 70 randomly displaced supercells, with Born charges found by perturbation theory with r²SCAN.", "The strongest bonds set the cubic forces' share, which says little of a loosely held atom.", "The carriers' medians are weighted by the heat that each mode carries, and that of the free path needn't be the product of the other two. These medians follow whichever modes still carry the heat, so more scattering can raise them.", "The carriers' speed along a direction is only its part that way, and the figures that name no direction are of the mean.", "Branches are counted from the lowest at each wavevector.", "The phonons' mesh has 270 wavevectors, and a listed mode's share of the heat is that of all its equivalent wavevectors together. The modes nearest Γ also stand for the longer waves that the mesh misses, so their shares, and those of the lowest frequencies, depend on the mesh.", "Tunnelling between branches is in the conductivity, and is left out of the shares of the heat and of the medians.", "Wavevectors q are in the reciprocal axes of the conventional cell.", "The vibrations are calculated without spin–orbit coupling, which can shift them with such heavy atoms.", "The remaining notes are on the crystal's structure and ground state.", "The gap in r²SCAN is typically 20 to 30% too narrow, by our tests.", "With spin–orbit coupling a gap in r²SCAN is usually too narrow, so it needn't be nearer the real one than the gap without."], "structure": {"cell": {"a": 16.518, "b": 5.065, "c": 7.979, "beta": 115.11}, "sites": [["Pb", "4e", 0, 0.673, 0.25], ["Ge", "4c", 0.25, 0.25, 0], ["P", "8f", 0.1494, 0.2395, 0.2649], ["O", "8f", 0.0554, 0.2852, 0.1173], ["O", "8f", 0.1515, 0.0272, 0.8641], ["O", "8f", 0.1694, 0.4643, 0.4105], ["O", "8f", 0.2234, 0.2309, 0.1996]], "relaxed_in": "r²SCAN", "starting_structure": "a calculated one from the Materials Cloud three-dimensional crystals database, as copied in the data set Massive Atomic Diversity"}, "values": {"conductivity_W_per_m_K": 1.5, "conductivity_by_axis_W_per_m_K": {"a": 1.0, "b": 2.0, "c": 1.5}, "principal_conductivities_W_per_m_K": [0.96, 1.5, 2.0], "isotopically_pure_conductivity_W_per_m_K": 1.5, "conductivity_in_100_nm_grains_W_per_m_K": 1.4, "conductivity_by_axis_within_one_100_nm_grain_W_per_m_K": {"a": 0.94, "b": 1.9, "c": 1.4}, "frequency_below_which_heat_is_carried_in_100_nm_grains_cm-1": {"50%": 142, "90%": 428}, "percent_of_heat_by_the_lowest_three_branches_in_100_nm_grains": 25, "lattice_thermal_diffusivity_mm2_per_s": 0.68, "isochoric_heat_capacity_MJ_per_m3_K": 2.16, "heat_carriers": {"median_free_path_nm": 2.1, "median_speed_km_per_s": 2.0, "median_lifetime_ps": 0.99, "percent_of_heat_capacity_that_carries_half_the_heat": 6.1}, "heat_carriers_along_the_best_direction": {"median_speed_km_per_s": 1.8, "median_lifetime_ps": 0.88, "percent_of_heat_capacity_that_carries_half_the_heat": 4.2}, "heat_carriers_along_the_worst_direction": {"median_speed_km_per_s": 1.5, "median_lifetime_ps": 2.6, "percent_of_heat_capacity_that_carries_half_the_heat": 0.55}, "frequency_below_which_heat_is_carried_cm-1": {"50%": 128, "90%": 417}, "percent_of_heat_by_frequency_cm-1": {"0 to 100": 43, "100 to 200": 21, "200 to 300": 15, "300 to 400": 9, "400 to 500": 6, "500 to 600": 2, "over 600": 3}, "percent_of_heat_by_branch": {"1": 9, "2": 19, "3": 3, "4": 5, "5": 1, "6": 2, "7 to 72": 61}, "modes_that_carry_the_most_heat": [{"branch": 2, "at": "q = (1/3, 0, −1/5)", "equivalent_wavevectors": 2, "frequency_cm-1": 29, "speed_km_per_s": 2.8, "lifetime_ps": 23, "percent_of_heat": 3.2}, {"branch": 1, "at": "q = (0, 0, 1/5)", "equivalent_wavevectors": 2, "frequency_cm-1": 24, "speed_km_per_s": 2.5, "lifetime_ps": 28, "percent_of_heat": 3.0}, {"branch": 2, "at": "q = (0, 0, 1/5)", "equivalent_wavevectors": 2, "frequency_cm-1": 31, "speed_km_per_s": 2.8, "lifetime_ps": 20, "percent_of_heat": 2.8}, {"branch": 2, "at": "q = (1/3, 0, 0)", "equivalent_wavevectors": 2, "frequency_cm-1": 25, "speed_km_per_s": 3.1, "lifetime_ps": 18, "percent_of_heat": 2.7}, {"branch": 4, "at": "q = (0, 1/9, 0)", "equivalent_wavevectors": 2, "frequency_cm-1": 44, "speed_km_per_s": 4.5, "lifetime_ps": 7.3, "percent_of_heat": 2.3}, {"branch": 2, "at": "q = (1/3, 1/9, 0)", "equivalent_wavevectors": 4, "frequency_cm-1": 30, "speed_km_per_s": 2.5, "lifetime_ps": 13, "percent_of_heat": 2.2}, {"branch": 1, "at": "q = (0, 1/9, 1/5)", "equivalent_wavevectors": 4, "frequency_cm-1": 30, "speed_km_per_s": 2.1, "lifetime_ps": 8.2, "percent_of_heat": 1.0}, {"branch": 2, "at": "q = (1/3, 1/9, −1/5)", "equivalent_wavevectors": 4, "frequency_cm-1": 33, "speed_km_per_s": 2.3, "lifetime_ps": 5.5, "percent_of_heat": 0.9}], "heat_capacity_weighted_anharmonic_linewidth_percent_of_frequency": 3.3, "cubic_forces_at_classical_thermal_displacements_percent_of_harmonic": 13, "four_phonon_percent_of_heat_carrying_phonons_scattering": 14, "tunnelling_percent_of_conductivity": 25}, "ground_state": {"method": "r²SCAN", "program": "dft", "energy_above_hull_meV_per_atom": 0, "magnetic_order": "none"}, "notes_on_the_results": {"notes": ["The direction of the lowest principal value lies 4° from the normal to b and c.", "The conductivity would be 16% higher without four-phonon scattering, and unchanged in the relaxation-time approximation.", "Our own correction for the longest sound waves, which phono3py's mesh samples poorly, gives 7% of the conductivity.", "The grains' walls are taken to scatter every phonon. The conductivity in grains includes 0.36 W/(m K) of tunnelling, which was calculated again with the walls' scattering added to the modes' widths. The values by axis within one grain include tunnelling.", "Tunnelling isn't calculated again for the mean values without four-phonon scattering and with one isotope of each element, but is held at 0.36 W/(m K).", "By the fitted force constants, the lowest optical mode at Γ is 32 cm⁻¹, moving the atoms mostly along c, with 56% of its kinetic energy on Pb, 21% on O, 13% on Ge and 10% on P; and the lowest mode of the waves that double the cell, at the zone-boundary point q = (1, 0, 0), is 26 cm⁻¹, moving the atoms mostly along c, with 99% of its kinetic energy on Pb. Under 40 cm⁻¹ the fit can be off by tens of cm⁻¹, and can hide a weak instability. A mode can be low because its atoms are heavy, so these shares needn't show which atom is held most loosely.", "A separate calculation of its harmonic spectrum, by frozen waves, found no imaginary mode at its own wavevectors."]}, "run_times": {"this_property": ["Drawing of randomly displaced supercells: 3 s on 4 vCPUs (AMD EPYC).", "r²SCAN single point, 74 runs: from 7 s (120 atoms, 2 k-points) to 26 s (96 atoms, 2×2×2 k-mesh) on 16 vCPUs, summing to 17 min.", "r²SCAN DFPT permittivity and Born charges with their ground state (24 atoms, 36 k-points, further k-points of its own for the field's response): 26 s on 16 vCPUs (Intel Xeon).", "phono3py and FourPhonon, phonon Boltzmann transport with three-phonon scattering and randomly sampled four-phonon processes, after a fit of force constants to given forces (24 atoms, 270 three-phonon q-points): 14 min on 16 vCPUs (Intel Xeon).", "Together these used 8.4 vCPU-hours."]}}